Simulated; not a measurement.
{"formula": "KSrNpBr6", "space_group": "P-31c", "property": "magnetic ground state among collinear orders", "method": {"name": "r²SCAN+U (U = 1 eV on Np)", "program": "dft", "known_error": "Our tests don't give its error for the magnetic order of a compound of Np or Pu, and it can choose the wrong order, or give one to a crystal that really has none."}, "notes": ["The moments are spins alone, and a site's is that within a sphere whose radius is about 0.4 of its atom's shortest bond.", "The values with spin–orbit coupling rest on a further run, with no atom moved and the spins started along c. All the others leave it out. A small change in an actinide's spin doesn't show that the coupling matters little.", "The moments on neptunium are the spins alone, without the orbital moment, which opposes the spin and is usually as large or larger. The real moments on neptunium, and their order, may be quite different, or they may vanish.", "With spin–orbit coupling a gap in r²SCAN+U is usually too narrow, so it needn't be nearer the real one than the gap without."], "caution": "Some of these results are doubtful; see the notes after them.", "structure": {"cell": {"a": 7.791, "c": 13.662}, "sites": [["K", "2b", 0, 0, 0], ["Sr", "2c", "1/3", "2/3", 0.25], ["Np", "2d", "2/3", "1/3", 0.25], ["Br", "12i", 0.0129, 0.3655, 0.6311]], "relaxed_in": "r²SCAN+U (U = 1 eV on Np)", "starting_structure": "a calculated one from the Alexandria database"}, "values": {"magnetic_order": "ferromagnetic", "kind_of_order_is_decided_in_this_method": false, "net_moment_μB_per_formula_unit": 4.0, "magnetisation_T": 0.13, "site_moments_μB": {"Np": 3.78}, "with_spin_orbit": {"sizes_of_spin_moments_μB": {"Np": 3.65}, "net_spin_moment_μB_per_formula_unit": 3.88}, "without_it_on_the_same_k_points": {"sizes_of_spin_moments_μB": {"Np": 3.78}, "net_spin_moment_μB_per_formula_unit": 4.0}}, "ground_state": {"method": "r²SCAN+U", "program": "dft", "energy_above_hull_meV_per_atom": 37}, "notes_on_the_results": {"notes": ["The magnetic order is undecided, since the lowest states are too close to rank with confidence. One of them has opposed spins and no net moment, and the values are for another. The spins lie 7.8 Å or more apart and hardly couple, so they would be paramagnetic at all but the lowest temperatures.", "This is the lowest state found from six collinear starts. With the full k-points, and relaxed only where that promised a gain, the best other state, in which the share of Np–Np pairs that are opposed is none at 7.79 Å and all at 8.18 Å, lies within 0.1 meV per Np of it.", "The electrons with a U may settle in several states, and this is the lowest that a search found in this cell."]}}